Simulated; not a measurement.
{"formula": "BaMgFeF7", "space_group": "P2_1/c", "property": "orbital make-up of the electronic states", "method": {"name": "r²SCAN+U (U = 2.5 eV on Fe), with Löwdin's projections of the states", "program": "our DFT code", "known_error": "In our tests on eleven compounds of Cr to Ni, VASP's U, which acts on other orbitals than our DFT code's, gave the d states 1 to 9 points more of the valence edge, in one made the lowest empty state another band's, and moved the d states' centre up by up to 0.4 eV and the anion's p down by up to 0.6 in the five where those were compared, while another choice of orbitals often changes a share by 10 to 60% of itself."}, "notes": ["Our DFT code projects the states on free atoms' orbitals, made orthogonal by Löwdin's method, and our own script averages over energy, so counts and shares are approximate.", "A shell's centre is the mean energy of the middle 80% of its filled states, over all its element's atoms, and its marks are the means around their 10% and 90% points. Its count includes its share of the bonds, so a formally empty shell has one too.", "What a shell has below the lowest energy that is counted, as in the 2s bands of N, O and F, is left out, so its count can be short.", "Energies are from the valence-band top, and states are counted down to −12 eV, or −17 for Ba 5p. A shell may have gaps between its marks, so its centre is a mean and needn't be a level. Weight in a distant band can pull a mark far out, and the centre too.", "The U lowers the filled states of the shell that it acts on and raises the empty ones, so these figures depend on its size.", "The shares of the highest filled and the lowest empty state are means over any states that are degenerate with them. Those within 0.3 eV can differ, since a flatter band nearby can outweigh that state.", "The rest of the states lies in shells that aren't named, such as most elements' outer s, or in no orbital, as between the atoms. Most metals' empty p shells aren't projected on, so their neighbours' counts and shares take in part of that weight.", "The empty d shell of Ba is projected on for the shares, and not for the counts.", "The d shell of Ba is wide enough to take in part of the neighbours' states, so its weight in the filled states can be too high.", "These states are calculated without spin–orbit coupling, which would split Ba 5p.", "The remaining notes are on the crystal's structure and ground state.", "In our tests on five chlorides and bromides, the gap in r²SCAN with a U was up to 1.5 eV too narrow. We have tested no fluoride, whose gap may be several eV too narrow.", "r²SCAN+U can choose the wrong magnetic order, or give one to a crystal that really has none."], "caution": "The crystal's structure or ground state is in some doubt; see the notes after the results.", "structure": {"cell": {"a": 5.545, "b": 9.861, "c": 9.566, "beta": 92.94}, "sites": [["Ba", "4e", 0.2369, 0.1791, 0.0009], ["Mg", "4e", 0.1982, 0.6063, 0.8098], ["Fe", "4e", 0.3051, 0.6093, 0.187], ["F", "4e", 0.0288, 0.7151, 0.2488], ["F", "4e", 0.1134, 0.5405, 0.6275], ["F", "4e", 0.1254, 0.0491, 0.6299], ["F", "4e", 0.2462, 0.6898, 0.0002], ["F", "4e", 0.3831, 0.053, 0.3739], ["F", "4e", 0.3871, 0.5426, 0.3679], ["F", "4e", 0.4762, 0.7193, 0.7475]], "relaxed_in": "r²SCAN+U (U = 2.5 eV on Fe)", "starting_structure": "a calculated one from the Materials Project"}, "values": {"filled_shells": {"Ba 5p": {"electrons_per_atom": 6.0, "centre_eV": -8.67, "lower_mark_eV": -8.8, "upper_mark_eV": -7.7}, "Fe 3d": {"electrons_per_atom": 5.5, "centre_eV": -4.99, "lower_mark_eV": -6.1, "upper_mark_eV": -1.1}, "F 2p": {"electrons_per_atom": 5.8, "centre_eV": -1.92, "lower_mark_eV": -3.7, "upper_mark_eV": -0.5}}, "shares_within_0.3_eV_of_the_valence_band_top_percent": {"F 2p": 86, "Fe 3d": 12, "Ba 5d": 1, "the rest": 1}, "shares_within_0.3_eV_of_the_conduction_band_bottom_percent": {"Fe 3d": 92, "F 2p": 7}, "shares_of_the_highest_filled_state_percent": {"F 2p": 78, "Fe 3d": 20, "the rest": 2}, "shares_of_the_lowest_empty_state_percent": {"Fe 3d": 93, "F 2p": 6}}, "ground_state": {"method": "r²SCAN+U", "program": "our DFT code", "energy_above_hull_meV_per_atom": 3, "magnetic_order": "antiferromagnetic", "kind_of_order_is_decided_in_this_method": false}, "notes_on_the_results": {"notes": ["The highest energy at which Ba 5p holds most of the states is −8.50 eV, and the next band begins 2.35 eV above that.", "The remaining notes are on the crystal's structure and ground state.", "The magnetic order is undecided, since the lowest states are too close to rank with confidence.", "The gap depends on the order: in r²SCAN+U and on the same k-points, another state, with a net moment of 2.5 μB per formula unit, has a gap that is 0.07 eV narrower."]}, "run_times": {"this_property": ["Our DFT code, r²SCAN+U single point with density of states, 2 runs (40 atoms, 45 k-points, 360-point k-mesh for the density of states, spin-polarised): 8.2 to 9.0 min each on 16 vCPUs (AMD EPYC).", "Of these, the runs added for the analysis of the shells (methods run: r²SCAN+U) used 2.4 vCPU-hours.", "Of these, the runs added for the analysis of the band edges (methods run: r²SCAN+U) used 2.2 vCPU-hours.", "A calculation may also rest on runs that weren't added for it."]}}